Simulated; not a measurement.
{"formula": "Sc4CuZn2Ga", "space_group": "R-3m", "property": "electric field gradients and quadrupole couplings", "method": {"name": "r²SCAN", "program": "dft", "known_error": "In our tests on 74 crystals, 83 quadrupole couplings of various elements lay typically 10% from the measured ones, and within 25% four times in five, though small ones can be far off."}, "notes": ["The gradients are for atoms at rest. Vzz is the tensor's principal value of largest size. A coupling is the size of eQVzz/h, for the isotope's tabulated quadrupole moment Q (Stone, IAEA, INDC(NDS)-0833, 2021). A site's number counts its element's sites in the structure's order."], "caution": "Some of these results are doubtful; see the notes after them.", "structure": {"cell": {"a": 4.682, "c": 22.934}, "sites": [["Sc", "6c", 0, 0, 0.1227], ["Sc", "6c", 0, 0, 0.373], ["Cu", "3a", 0, 0, 0], ["Zn", "6c", 0, 0, 0.2504], ["Ga", "3b", 0, 0, 0.5]], "relaxed_in": "r²SCAN", "starting_structure": "a calculated one from the Alexandria database"}, "values": {"sites": {"Sc1": {"Vzz_1e21_V_per_m2": -0.53, "asymmetry": 0.0, "isotope": "45Sc", "quadrupole_coupling_size_MHz": 2.82, "highest_NQR_line_MHz": 0.603}, "Sc2": {"Vzz_1e21_V_per_m2": 0.63, "asymmetry": 0.0, "isotope": "45Sc", "quadrupole_coupling_size_MHz": 3.36, "highest_NQR_line_MHz": 0.72}, "Cu": {"Vzz_1e21_V_per_m2": 0.62, "asymmetry": 0.0, "Vzz_axis": "along c (towards a neighbouring Sc)", "isotope": "63Cu", "quadrupole_coupling_size_MHz": 3.3, "highest_NQR_line_MHz": 1.65}, "Zn": {"Vzz_1e21_V_per_m2": 0.35, "asymmetry": 0.0, "isotope": "67Zn", "quadrupole_coupling_size_MHz": 1.04, "highest_NQR_line_MHz": 0.312}, "Ga": {"Vzz_1e21_V_per_m2": -0.7, "asymmetry": 0.0, "isotope": "69Ga", "quadrupole_coupling_size_MHz": 2.88, "highest_NQR_line_MHz": 1.44}}}, "ground_state": {"method": "r²SCAN", "program": "dft", "energy_above_hull_meV_per_atom": 11, "magnetic_order": "none"}, "notes_on_the_results": {"notes": ["By Löwdin's projections, Cu's d orbitals hold 9.68 electrons, and dxy + dx²−y² − (dxz + dyz)/2 − dz² is 0.00, with z along the axis of Vzz. These counts move charge from anions to cations, so they compare only between sites with like neighbours, and to about 0.03 electron. A positive imbalance makes Vzz more positive, but uneven p orbitals, which aren't counted, often outweigh it.", "At Sc1, Sc2, Zn and Ga, a coarser mesh of k-points may change the gradient by up to a quarter, or by 0.04 × 10²¹ V/m² where it is small."]}, "run_times": {"this_property": ["r²SCAN single point with electric field gradients (8 atoms, 2,916 k-points): 16 s on 16 vCPUs (AMD EPYC).", "r²SCAN single point with electric field gradients (8 atoms, 1,372 k-points): 36 s on 4 vCPUs (AMD EPYC).", "r²SCAN single point (8 atoms, 784 k-points): 21 s on 4 vCPUs (AMD EPYC).", "Together these used 8.1 vCPU-minutes."]}}